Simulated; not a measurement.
{"formula": "Li2CoAlO4", "space_group": "C2/m", "property": "Bader charges", "method": {"name": "r²SCAN+U (U = 2.3 eV on Co), with Bader's analysis of the density", "program": "our DFT code", "known_error": "In our tests on over 100 crystals, our DFT code's and VASP's mean charges of an element differed by 0.01 e in the median, and by about 0.3 e at most, in perchlorates, where our DFT code's match a calculation with all the electrons."}, "notes": ["Sites are numbered by element in the order of the structure's list, and are given only where an element's atoms differ by 0.05 e or more.", "A Bader charge is not an oxidation state: in a salt it's usually smaller, and in an alloy it also counts how the atoms share the space.", "Our own script averages the atoms' charges, and gives any maximum of the density on a bond between two like atoms of a non-metal or metalloid to those atoms.", "The remaining notes are on the crystal's structure and ground state.", "In a compound of low-spin Fe, Co or Ni without moments, the gap in r²SCAN+U can be too wide as well as too narrow."], "values": {"mean_charges_e": {"Li": 0.9, "Co": 1.46, "Al": 2.58, "O": -1.46}, "charges_of_unlike_sites_e": {"O1": -1.55, "O2": -1.37}, "mean_basin_volumes_Å3": {"Li": 2.8, "Co": 7.1, "Al": 3.1, "O": 12.0}}, "structure": {"cell": {"a": 9.548, "b": 2.8, "c": 4.844, "beta": 99.77}, "sites": [["Li", "4i", 0.2555, 0, 0.7551], ["Co", "2a", 0, 0, 0], ["Al", "2d", 0, 0.5, 0.5], ["O", "4i", 0.1089, 0, 0.3733], ["O", "4i", 0.3911, 0, 0.1337]], "relaxed_in": "r²SCAN+U (U = 2.3 eV on Co)", "starting_structure": "a calculated one from the Materials Project"}, "ground_state": {"method": "r²SCAN+U", "program": "our DFT code", "energy_above_hull_meV_per_atom": 0, "magnetic_order": "none"}, "run_times": {"this_property": ["Our DFT code, r²SCAN+U single point with Bader charges (8 atoms, 648 k-points): 34 s on 4 vCPUs (Intel Xeon)."]}}